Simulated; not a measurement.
{"material": "monolayer GaSe on Ta(110)", "family": "contacts to monolayer semiconductors", "design": {"channel": "GaSe", "contact": "Ta", "face": null}, "system": "monolayer GaSe on Ta(110)", "channel": "GaSe", "contact": "Ta", "contact_structure": "bcc", "contact_face": "(110)", "method": "One unstrained sheet on a slab of the contact, relaxed in r²SCAN+rVV10 by our DFT code, with 0.1 eV of Gaussian smearing, from a structure that the learned potential PET-MAD had chosen and relaxed. The free sheet's HSE06 band edges, with spin–orbit shifts from r²SCAN in VASP, are placed by the electrostatic potential at the sheet's innermost atoms. The values are the cells' weighted mean.", "check_against_measurements": {"summary": "Against published spectra of 18 monolayers on clean conductors (such as those of Bruix et al.), hole barriers were 0.20 eV off (root mean square, and 0.64 at worst), and the change from one channel to another 0.13 eV off, while three monolayer transistors' electron barriers (Xing et al. and Liu et al.) were 0.16 to 0.63 eV under the calculated ones. The change from one contact to another is much less sure: in those spectra it was 0.23 eV off, no better than predicting no change (0.20), and in devices, mostly of thicker flakes that were calculated as one sheet, it was 0.34 eV off against 0.42, a gain that rests on one laboratory's series, with only 5 of 14 large calculated changes measured at half their size or more. One more measured contact gave no result, as its relaxation didn't settle. A later comparison, with one spectrum each of MoSSe, WSSe, PtTe₂, phosphorene, arsenene and PbI₂ (such as that of Sakano et al.), was worse: their hole barriers were 0.38 eV off (0.73 for phosphorene), and a change of channel 0.41 eV, against 0.73 for predicting none. Beyond those, only the dichalcogenides of Mo and W, PtSe₂, InSe and GaSe were compared. The other properties, the metallic compounds and most of the other contacts weren't.", "properties": {"electron barrier": {"bar": "missed, with an error of 0.23 eV in a change of contact in spectra, against 0.20 for predicting no change, though it met the bar in devices and, over all the spectra, for a change of channel", "least_change_taken_as_resolved": "0.45 eV"}, "hole barrier": {"bar": "missed, with an error of 0.23 eV in a change of contact in spectra, against 0.20 for predicting no change, though it met the bar in devices and, over all the spectra, for a change of channel", "least_change_taken_as_resolved": "0.45 eV"}}, "failed": {"a barrier's change between two contacts, against spectra": "an error in a change of 0.23 eV, against a bar of 0.40 and 0.20 for predicting no change, though it beat that against devices"}}, "limits": "This is an ideal, clean and static contact to an undoped sheet, unlike a metal that is evaporated straight onto one. The free sheet's edges are moved rigidly, which leaves out the contact's screening of the gap and the mixing of their states. Barriers read from transistors can be far lower. Only pure Fe, Co and Ni have spin, and no charge density wave is looked for, though a contact's free top layer can relax into one. The sheet can shift one thin slab's work function by up to about 0.3 eV.", "caution": "Some of these results are doubtful; see the notes after them.", "definitions": "The electron barrier is the sheet's conduction edge less the Fermi level, and the hole barrier the Fermi level less its valence edge. The spacing is between the two facing planes of atoms. The work of separation parts the two without letting either relax.", "free_sheet": {"structure": "GaSe type", "lattice_A": [3.75, 3.75], "ionisation_energy_eV": 6.312, "electron_affinity_eV": 3.324}, "values": {"electron_barrier_eV": 1.741, "hole_barrier_eV": 1.247, "work_function_of_slab_underside_eV": 4.976, "vacuum_level_change_on_adding_sheet_eV": 0.095, "rigid_work_of_separation_J_per_m2": 4.773, "spacing_between_outer_planes_A": 1.92}, "cells": [{"contact_thickness": "4 planes", "contact_strains": [0.0057, -0.0146], "area_A2": 60.9, "weight": 0.5, "values": {"electron_barrier_eV": 1.725, "hole_barrier_eV": 1.263, "work_function_of_slab_underside_eV": 4.972, "vacuum_level_change_on_adding_sheet_eV": 0.078, "rigid_work_of_separation_J_per_m2": 4.714, "spacing_between_outer_planes_A": 1.92}, "largest_force_eV_per_A": 0.021, "structure_from_learned_potential": {"cell_A": [[-0.0, 6.496, 0.0], [-9.376, -3.248, 0.0], [0.0, 0.0, 28.489]], "symbols": ["Ga", "Ga", "Se", "Se", "Ga", "Ga", "Se", "Se", "Ga", "Ga", "Se", "Se", "Ga", "Ga", "Se", "Se", "Ga", "Ga", "Se", "Se", "Ta", "Ta", "Ta", "Ta", "Ta", "Ta", "Ta", "Ta", "Ta", "Ta", "Ta", "Ta", "Ta", "Ta", "Ta", "Ta", "Ta", "Ta", "Ta", "Ta", "Ta", "Ta", "Ta", "Ta", "Ta", "Ta", "Ta", "Ta", "Ta", "Ta", "Ta", "Ta"], "positions_A": [[-11.603, 1.176, 19.472], [-11.435, 0.344, 16.871], [-11.661, 3.232, 20.964], [-11.65, 3.37, 15.807], [-7.914, 1.327, 20.227], [-7.366, 1.067, 17.857], [-7.886, 3.411, 21.489], [-8.581, 4.784, 15.894], [-9.684, 4.427, 20.167], [-9.545, 5.676, 18.085], [-9.907, 6.709, 21.155], [-8.772, 8.109, 15.911], [-4.186, 1.068, 19.877], [-3.482, 1.657, 17.59], [-4.108, 3.348, 20.82], [-5.081, 4.837, 15.92], [-6.171, 4.356, 20.009], [-6.753, 5.164, 17.756], [-5.999, 6.564, 21.179], [-5.429, 8.134, 15.962], [-6.966, -1.612, 13.881], [-4.643, 0.036, 14.056], [-7.053, 1.603, 13.887], [-0.036, 0.0, 14.029], [-2.344, 1.715, 13.841], [-4.72, 3.214, 13.988], [0.006, 3.221, 14.042], [-2.377, 4.77, 14.014], [-7.032, 3.248, 11.636], [-4.688, -1.624, 11.636], [-7.032, 0.0, 11.636], [0.0, 4.872, 11.636], [-2.344, 0.0, 11.636], [-4.688, 1.624, 11.636], [0.0, 1.624, 11.636], [-2.344, 3.248, 11.636], [-7.032, 1.624, 9.236], [-4.688, 3.248, 9.236], [-7.032, -1.624, 9.236], [0.0, 3.248, 9.236], [-2.344, 4.872, 9.236], [-4.688, 0.0, 9.236], [0.0, 0.0, 9.236], [-2.344, 1.624, 9.236], [-7.032, 0.0, 7.0], [-4.688, 1.624, 7.0], [-7.032, 3.248, 7.0], [0.0, 1.624, 7.0], [-2.344, 3.248, 7.0], [-4.688, -1.624, 7.0], [0.0, 4.872, 7.0], [-2.344, 0.0, 7.0]]}, "structure_after_dft": {"cell_A": [[-0.0, 6.496, 0.0], [-9.376, -3.248, 0.0], [0.0, 0.0, 28.489]], "symbols": ["Ga", "Ga", "Se", "Se", "Ga", "Ga", "Se", "Se", "Ga", "Ga", "Se", "Se", "Ga", "Ga", "Se", "Se", "Ga", "Ga", "Se", "Se", "Ta", "Ta", "Ta", "Ta", "Ta", "Ta", "Ta", "Ta", "Ta", "Ta", "Ta", "Ta", "Ta", "Ta", "Ta", "Ta", "Ta", "Ta", "Ta", "Ta", "Ta", "Ta", "Ta", "Ta", "Ta", "Ta", "Ta", "Ta", "Ta", "Ta", "Ta", "Ta"], "positions_A": [[-11.758, 1.283, 19.283], [-11.539, 0.307, 16.717], [-11.782, 3.263, 20.922], [-11.679, 3.333, 15.829], [-8.028, 1.362, 20.238], [-7.407, 1.113, 17.888], [-8.011, 3.464, 21.456], [-8.596, 4.815, 15.868], [-9.816, 4.434, 20.113], [-9.726, 5.638, 18.022], [-10.054, 6.758, 21.017], [-8.794, 8.115, 15.876], [-4.323, 1.108, 19.878], [-3.502, 1.615, 17.614], [-4.192, 3.4, 20.754], [-5.146, 4.869, 15.939], [-6.261, 4.398, 20.022], [-6.829, 5.226, 17.796], [-6.11, 6.614, 21.206], [-5.461, 8.169, 15.977], [-6.946, -1.606, 13.914], [-4.642, 0.057, 14.051], [-7.034, 1.621, 13.914], [-0.023, 0.02, 14.0], [-2.344, 1.75, 13.914], [-4.709, 3.236, 14.008], [0.038, 3.225, 14.005], [-2.341, 4.759, 14.016], [-7.032, 3.248, 11.616], [-4.688, -1.624, 11.616], [-7.032, 0.0, 11.616], [0.0, 4.872, 11.616], [-2.344, 0.0, 11.616], [-4.688, 1.624, 11.616], [0.0, 1.624, 11.616], [-2.344, 3.248, 11.616], [-7.032, 1.624, 9.302], [-4.688, 3.248, 9.302], [-7.032, -1.624, 9.302], [0.0, 3.248, 9.302], [-2.344, 4.872, 9.302], [-4.688, 0.0, 9.302], [0.0, 0.0, 9.302], [-2.344, 1.624, 9.302], [-7.032, 0.0, 7.045], [-4.688, 1.624, 7.045], [-7.032, 3.248, 7.045], [0.0, 1.624, 7.045], [-2.344, 3.248, 7.045], [-4.688, -1.624, 7.045], [0.0, 4.872, 7.045], [-2.344, 0.0, 7.045]]}}, {"contact_thickness": "5 planes", "contact_strains": [0.0057, -0.0146], "area_A2": 60.9, "weight": 0.5, "values": {"electron_barrier_eV": 1.758, "hole_barrier_eV": 1.23, "work_function_of_slab_underside_eV": 4.981, "vacuum_level_change_on_adding_sheet_eV": 0.112, "rigid_work_of_separation_J_per_m2": 4.832, "spacing_between_outer_planes_A": 1.92}, "largest_force_eV_per_A": 0.022, "structure_from_learned_potential": {"cell_A": [[-0.0, 6.496, 0.0], [-9.376, -3.248, 0.0], [0.0, 0.0, 30.813]], "symbols": ["Ga", "Ga", "Se", "Se", "Ga", "Ga", "Se", "Se", "Ga", "Ga", "Se", "Se", "Ga", "Ga", "Se", "Se", "Ga", "Ga", "Se", "Se", "Ta", "Ta", "Ta", "Ta", "Ta", "Ta", "Ta", "Ta", "Ta", "Ta", "Ta", "Ta", "Ta", "Ta", "Ta", "Ta", "Ta", "Ta", "Ta", "Ta", "Ta", "Ta", "Ta", "Ta", "Ta", "Ta", "Ta", "Ta", "Ta", "Ta", "Ta", "Ta", "Ta", "Ta", "Ta", "Ta", "Ta", "Ta", "Ta", "Ta"], "positions_A": [[-12.091, 1.132, 21.868], [-11.826, 0.333, 19.25], [-12.118, 3.199, 23.349], [-11.834, 3.415, 18.209], [-8.416, 1.275, 22.611], [-7.774, 1.023, 20.276], [-8.373, 3.389, 23.813], [-8.714, 4.786, 18.259], [-10.176, 4.398, 22.473], [-9.869, 5.707, 20.43], [-10.394, 6.651, 23.533], [-8.978, 8.08, 18.182], [-4.657, 1.032, 22.28], [-3.798, 1.587, 20.039], [-4.592, 3.311, 23.22], [-5.225, 4.866, 18.347], [-6.633, 4.332, 22.365], [-6.967, 5.202, 20.084], [-6.481, 6.532, 23.56], [-5.58, 8.155, 18.273], [-6.983, -1.631, 16.256], [-4.653, 0.026, 16.448], [-7.095, 1.618, 16.225], [-0.042, 0.017, 16.335], [-2.352, 1.711, 16.21], [-4.689, 3.246, 16.403], [0.029, 3.177, 16.321], [-2.305, 4.772, 16.435], [-7.032, 3.248, 13.999], [-4.688, -1.624, 13.999], [-7.032, 0.0, 13.999], [0.0, 4.872, 13.999], [-2.344, 0.0, 13.999], [-4.688, 1.624, 13.999], [0.0, 1.624, 13.999], [-2.344, 3.248, 13.999], [-7.032, 1.624, 11.629], [-4.688, 3.248, 11.629], [-7.032, -1.624, 11.629], [0.0, 3.248, 11.629], [-2.344, 4.872, 11.629], [-4.688, 0.0, 11.629], [0.0, 0.0, 11.629], [-2.344, 1.624, 11.629], [-7.032, 0.0, 9.23], [-4.688, 1.624, 9.23], [-7.032, 3.248, 9.23], [0.0, 1.624, 9.23], [-2.344, 3.248, 9.23], [-4.688, -1.624, 9.23], [0.0, 4.872, 9.23], [-2.344, 0.0, 9.23], [-7.032, -1.624, 7.0], [-4.688, 0.0, 7.0], [-7.032, 1.624, 7.0], [0.0, 0.0, 7.0], [-2.344, 1.624, 7.0], [-4.688, 3.248, 7.0], [0.0, 3.248, 7.0], [-2.344, 4.872, 7.0]]}, "structure_after_dft": {"cell_A": [[-0.0, 6.496, 0.0], [-9.376, -3.248, 0.0], [0.0, 0.0, 30.813]], "symbols": ["Ga", "Ga", "Se", "Se", "Ga", "Ga", "Se", "Se", "Ga", "Ga", "Se", "Se", "Ga", "Ga", "Se", "Se", "Ga", "Ga", "Se", "Se", "Ta", "Ta", "Ta", "Ta", "Ta", "Ta", "Ta", "Ta", "Ta", "Ta", "Ta", "Ta", "Ta", "Ta", "Ta", "Ta", "Ta", "Ta", "Ta", "Ta", "Ta", "Ta", "Ta", "Ta", "Ta", "Ta", "Ta", "Ta", "Ta", "Ta", "Ta", "Ta", "Ta", "Ta", "Ta", "Ta", "Ta", "Ta", "Ta", "Ta"], "positions_A": [[-12.045, 1.236, 21.629], [-11.711, 0.277, 19.019], [-12.078, 3.23, 23.249], [-11.746, 3.305, 18.192], [-8.328, 1.31, 22.614], [-7.55, 1.108, 20.307], [-8.325, 3.442, 23.779], [-8.678, 4.822, 18.228], [-10.129, 4.416, 22.419], [-9.867, 5.702, 20.374], [-10.361, 6.716, 23.379], [-8.837, 8.108, 18.218], [-4.643, 1.071, 22.217], [-3.626, 1.548, 20.006], [-4.486, 3.355, 23.101], [-5.232, 4.882, 18.311], [-6.552, 4.368, 22.376], [-6.94, 5.238, 20.131], [-6.403, 6.571, 23.589], [-5.512, 8.176, 18.303], [-6.985, -1.613, 16.273], [-4.659, 0.049, 16.412], [-7.061, 1.624, 16.26], [-0.045, 0.016, 16.347], [-2.357, 1.743, 16.282], [-4.713, 3.249, 16.378], [0.022, 3.223, 16.346], [-2.35, 4.764, 16.347], [-7.032, 3.248, 13.972], [-4.688, -1.624, 13.972], [-7.032, 0.0, 13.972], [0.0, 4.872, 13.972], [-2.344, 0.0, 13.972], [-4.688, 1.624, 13.972], [0.0, 1.624, 13.972], [-2.344, 3.248, 13.972], [-7.032, 1.624, 11.652], [-4.688, 3.248, 11.652], [-7.032, -1.624, 11.652], [0.0, 3.248, 11.652], [-2.344, 4.872, 11.652], [-4.688, 0.0, 11.652], [0.0, 0.0, 11.652], [-2.344, 1.624, 11.652], [-7.032, 0.0, 9.312], [-4.688, 1.624, 9.312], [-7.032, 3.248, 9.312], [0.0, 1.624, 9.312], [-2.344, 3.248, 9.312], [-4.688, -1.624, 9.312], [0.0, 4.872, 9.312], [-2.344, 0.0, 9.312], [-7.032, -1.624, 7.067], [-4.688, 0.0, 7.067], [-7.032, 1.624, 7.067], [0.0, 0.0, 7.067], [-2.344, 1.624, 7.067], [-4.688, 3.248, 7.067], [0.0, 3.248, 7.067], [-2.344, 4.872, 7.067]]}}], "notes_on_the_results": {"notes": ["a bond in the sheet has changed by over 10%, so the barriers only say where the free sheet's edges would lie"]}, "run_times": ["starting structure from the learned potential PET-MAD, 2 runs (52 to 60 atoms): 79 to 102 s each on 16 vCPUs (AMD EPYC, Intel Xeon).", "r²SCAN+rVV10 relaxation in our DFT code, 2 runs (52 to 60 atoms): 184 to 301 s each on 16 vCPUs (AMD EPYC).", "r²SCAN+rVV10 single point in our DFT code, 2 runs (52 to 60 atoms): 164 to 192 s each on 16 vCPUs (AMD EPYC, Intel Xeon).", "r²SCAN+rVV10 single points on the whole and its two parts in our DFT code, 2 runs (52 to 60 atoms): 164 to 239 s each on 16 vCPUs (AMD EPYC, Intel Xeon)."]}